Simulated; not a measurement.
{"formula": "CaPd4Zn2", "space_group": "Fmmm", "property": "plasma frequency and Fermi velocity", "method": {"name": "r²SCAN", "program": "The DFT code and BoltzTraP2 26.3.1", "known_error": "In our tests on 28 metals, its plasma frequencies missed the measured ones by 13% in the median and were mostly too high, most of all in the magnets Fe and FeSn, at 1.7 and 2.6 times the measured."}, "notes": ["BoltzTraP2 interpolated the bands from 313 irreducible k-points. The sums over the Fermi surface are at 300 K, without spin–orbit coupling. The plasma frequency is Drude's, unscreened. All electrons are taken to have one mean free path λ, which isn't calculated. Correlations that make electrons heavier are left out."], "values": {"plasma_frequency_eV": 4.77, "rms_fermi_velocity_1e5_m_per_s": 7.33, "resistivity_times_mean_free_path_1e-16_ohm_m2": 16.3, "lowest_plasma_frequency_eV": 4.04, "highest_plasma_frequency_eV": 5.72, "resistivity_times_mean_free_path_along_best_axis_1e-16_ohm_m2": 12.4, "resistivity_times_mean_free_path_along_worst_axis_1e-16_ohm_m2": 21.0}, "structure": {"cell": {"a": 5.396, "b": 8.685, "c": 9.888}, "sites": [["Ca", "4a", 0, 0, 0], ["Pd", "8f", 0.25, 0.25, 0.25], ["Pd", "8h", 0, 0.3164, 0], ["Zn", "8i", 0, 0, 0.3047]], "relaxed_in": "r²SCAN", "starting_structure": "a calculated one from the Alexandria database"}, "ground_state": {"method": "r²SCAN", "program": "dft", "energy_above_hull_meV_per_atom": 98, "magnetic_order": "none"}, "notes_on_the_results": {"notes": ["The plasma frequency is 5.72 eV along b, 4.39 along c and 4.04 along a, with a root mean square of 4.77. On their own k-mesh, these sums have 0.27 states per eV and atom at the Fermi level.", "The resistivity times λ is 12.4 × 10⁻¹⁶ Ω m² along b, 18.0 along c and 21.0 along a, with a harmonic mean of 16.3."]}, "run_times": {"this_property": ["r²SCAN single point with band energies (7 atoms, 384 k-points, bands at 125 k-points): 20 s on 4 vCPUs (Intel Xeon).", "r²SCAN single point with band energies, 2 runs (7 atoms, 384 k-points): 11 s (bands at 313 k-points) and 12 s (bands at 320 k-points) on 16 vCPUs (AMD EPYC).", "BoltzTraP2, band interpolation and Boltzmann transport, 2 runs (7 atoms, 5 bands): 11 s (125 irreducible k-points) and 14 s (313 irreducible k-points) on 4 vCPUs (AMD EPYC).", "Together these used 9.1 vCPU-minutes."]}}